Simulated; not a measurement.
{"formula": "NiPdGaAl", "space_group": "P4mm", "property": "relaxed structure and formation energy", "method": {"name": "r²SCAN", "program": "dft", "known_error": "On alloys and other crystals with few anions or none in our tests, it missed measured formation enthalpies by 0.05 eV per atom and volumes by 1.5% on average. Its competing phases and elements may have used any of our builds. Put on one zero, their energies agreed within 0.13 meV per atom in nine of ten, but about one magnetic run in fifty ended in another state."}, "notes": ["A learned potential took the relaxation's first steps, and DFT finished it. No distortion of lower symmetry was looked for, except any that an order of spins or orbitals brings, so the crystal may be unstable against one.", "The hull is built from a list of measured and predicted phases of these elements, in the same method. Most of those were relaxed by a learned potential and then loosely by DFT, which in a few left the potential's cell as it was.", "In our tests the cohesive energies of 22 transition metals missed by 0.4 eV per atom on average, and a compound carries its elements' errors in proportion.", "The states at the Fermi level are averaged over about 0.1 eV.", "Our list of phases has no other structure of this formula, so none was compared."], "structure": {"cell": {"a": 2.945, "c": 6.029}, "sites": [["Ni", "1a", 0, 0, 0], ["Pd", "1a", 0, 0, 0.4948], ["Ga", "1b", 0.5, 0.5, 0.7732], ["Al", "1b", 0.5, 0.5, 0.2305]], "relaxed_in": "r²SCAN", "before_relaxation": {"source": "a calculated one from the Alexandria database", "space_group": "P4mm", "cell": {"a": 2.976, "c": 6.107}, "sites": [["Ni", "1a", 0, 0, 0], ["Pd", "1a", 0, 0, 0.4915], ["Ga", "1b", 0.5, 0.5, 0.7711], ["Al", "1b", 0.5, 0.5, 0.229]]}}, "values": {"formation_energy_eV_per_atom": -0.616, "energy_above_hull_meV_per_atom": 50, "cohesive_energy_eV_per_atom": 4.41, "band_gap_eV": 0.0, "states_at_fermi_level_per_eV_per_atom": 0.34, "unenhanced_sommerfeld_coefficient_mJ_per_K2_per_mol_of_atoms": 0.8, "density_g_per_cm3": 8.31, "volume_Å3_per_atom": 13.08, "magnetic_order": "none", "dimensions_of_bonding": 3, "is_polar": true, "nearest_neighbours_Å": {"Ni–Ga": 2.49, "Ni–Al": 2.5, "Pd–Al": 2.62}, "neighbours": {"Ni": "4 Ga at 2.49 Å, 4 Al at 2.50 Å, 4 Ni at 2.95 Å and 2 Pd at 2.98 and 3.05 Å", "Pd": "4 Al at 2.62 Å, 4 Ga at 2.67 Å, 4 Pd at 2.95 Å and 2 Ni at 2.98 and 3.05 Å", "Ga": "4 Ni at 2.49 Å, 4 Pd at 2.67 Å, 1 Al at 2.76 Å and 4 Ga at 2.95 Å", "Al": "4 Ni at 2.50 Å, 4 Pd at 2.62 Å, 1 Ga at 2.76 Å and 4 Al at 2.95 Å"}, "lowest_mixture_of_other_formulas": [{"formula": "NiAl", "space_group": "Pm-3m", "share_of_atoms": 0.5, "formation_energy_eV_per_atom": -0.676, "structure_is_from": "the Materials Project"}, {"formula": "PdGa", "space_group": "P2_13", "share_of_atoms": 0.5, "formation_energy_eV_per_atom": -0.656, "structure_is_from": "the Materials Project"}], "energy_above_that_mixture_meV_per_atom": 50}, "notes_on_the_results": {"notes": ["The formation energy is relative to ferromagnetic fcc Ni, fcc Pd (ferromagnetic in r²SCAN, unlike the real metal; the moments lower that metal by about 10 meV per Pd atom), α-Ga and fcc Al.", "No lower state came from starting with parallel or opposed spins."]}, "run_times": {"relaxation_and_ground_state": ["The learned potential PET-OMat, first guess at the structure, which DFT may not use (4 atoms): 10 s on 4 vCPUs (AMD EPYC).", "r²SCAN single point, 9 runs: from 7 s (4 atoms, 576 k-points, spin-polarised, light settings) to 24 s (8 atoms, 288 k-points, spin-polarised, light settings) on 4 vCPUs (AMD EPYC), summing to 1.9 min.", "r²SCAN relaxation (4 atoms, 648 k-points, 8 steps): 14 s on 4 vCPUs (AMD EPYC).", "r²SCAN relaxation (4 atoms, 3,872 k-points, 6 steps): 17 s on 16 vCPUs (AMD EPYC).", "r²SCAN single point with band energies (4 atoms, 800 k-points, bands at 364 k-points): 15 s on 4 vCPUs (AMD EPYC).", "Together these used 15 vCPU-minutes."]}}